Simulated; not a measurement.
{"formula": "BaCu2As2", "space_group": "I4/mmm", "property": "electron–phonon coupling and superconductivity", "method": {"name": "Harmonic phonons and their coupling to the electrons by linear response in r²SCAN, without spin–orbit coupling, and then the isotropic Eliashberg equations, with an assumed μ* of 0.13, the conventional value (arXiv:cond-mat/9604124), which we take at the phonons' root mean square energy", "program": "dft", "known_error": "In our tests on 39 superconductors it gave 0.3 to 5.5 times the measured transition temperature, and typically 1.3 times, on 20 its λ was typically 1.5 times the value inferred from experiment, and a few metals that hardly superconduct, or don't, got transitions of up to 12 K."}, "notes": ["The mesh of phonons stands for a supercell 12 Å wide. The electrons' smearing of 0.4 eV, with which the phonons were calculated, can hide a weak charge-density wave. For the sums over the Fermi surface, the phonons and their coupling were interpolated onto a much denser mesh.", "Our own script gets the gap at 0 K, which is Δ and not 2Δ, from the isotropic transition by Mitrović's fit, the coherence length from that gap, and the penetration depth from λ and the plasma energy, as means over directions for a crystal without defects."], "caution": "Some of these results are doubtful; see the notes after them.", "structure": {"cell": {"a": 4.187, "c": 11.873}, "sites": [["Ba", "2a", 0, 0, 0], ["Cu", "4d", 0, 0.5, 0.25], ["As", "4e", 0, 0, 0.3571]], "relaxed_in": "r²SCAN", "starting_structure": "a calculated one from the Materials Project"}, "values": {"electron_phonon_coupling_lambda": 1.19, "lambda_by_the_element_that_moves": {"Ba": 0.19, "Cu": 0.5, "As": 0.5}, "three_lowest_branches_share_of_lambda_percent": 63, "most_strongly_coupled_share_of_the_zone_that_gives_half_of_lambda_percent": 22, "superconducting_temperature_K": 5.6, "superconducting_temperature_at_other_mu_star_K": {"0.10": 6.6, "0.16": 4.7}, "superconducting_temperature_anisotropic_K": 6.4, "superconducting_temperature_by_mcmillans_formula_K": 5.7, "superconducting_temperature_by_allen_and_dynes_formula_K": 6.2, "superconducting_gap_meV": 0.97, "gap_spread_percent": 83, "london_penetration_depth_nm": 68, "coherence_length_nm": 53, "sommerfeld_coefficient_with_phonon_enhancement_mJ_per_K2_per_mol_of_formula_units": 13, "states_of_both_spins_at_fermi_level_per_eV_per_atom": 0.52, "plasma_energy_eV": 4.3, "root_mean_square_fermi_speed_1e6_m_per_s": 0.53, "coupling_weighted_logarithmic_mean_phonon_energy_meV": 6.3, "coupling_weighted_root_mean_square_phonon_energy_meV": 10, "lambda_times_mean_square_phonon_energy_meV2": 120, "phonon_energy_below_which_half_of_lambda_lies_meV": 5.8, "highest_phonon_energy_meV": 25}, "ground_state": {"method": "r²SCAN", "program": "dft", "energy_above_hull_meV_per_atom": 8, "magnetic_order": "none"}, "notes_on_the_results": {"notes": ["The density of states is averaged over much less than 0.1 eV, and a mean over that range differs from it.", "The anisotropic transition temperature is from equations that let the gap vary over the Fermi surface, and follow the density of states away from the Fermi level. At a quarter of that temperature, the middle 90% of the states at the Fermi level have gaps of 0.56 to 1.42 meV, a spread of 83% of their mean.", "With an eighth of the points on the mesh for the Fermi surface, λ comes out within 1%, and the transition within 0.1 K. The full mesh's density of states is within 3% of the converged one. The phonons' own mesh wasn't refined. At q = (0.5, 0, 0.5) in the reciprocal axes of the cell that is given, where a distortion would double the primitive cell, the phonons are merely interpolated, so an instability there could be missed.", "The remaining notes are on the crystal's structure and ground state.", "Learned potentials relaxed some other structures of this formula and put them higher, and DFT didn't calculate them, so one may still be lower."]}, "run_times": {"this_property": ["r²SCAN single point, 2 runs (5 atoms): 6 s (100 k-points) and 12 s (800 k-points) on 4 vCPUs (Intel Xeon Platinum 8259CL).", "r²SCAN relaxation, 2 runs (5 atoms, 6 steps): 7 s (400 k-points) and 19 s (800 k-points) on 4 vCPUs.", "r²SCAN DFPT electron–phonon coupling with its ground state, Boltzmann resistivity and Eliashberg equations (5 atoms, 432 k-points, 16-point q-mesh, 8,192-point fine k- and q-mesh): 26 min on 60 vCPUs (Intel Xeon).", "Together these used 26 vCPU-hours."]}}